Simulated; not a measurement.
{"formula": "C11H11N3O", "space_group": "P-1", "property": "effective masses", "method": {"name": "r²SCAN+rVV10 without spin–orbit coupling or phonons, as the bare bands' conductivity masses, averaged over each edge's carriers at 300 K", "program": "The DFT code and BoltzTraP2 26.3.1"}, "notes": ["A carrier's mass is the harmonic mean over directions.", "The distance to the next band is the least at one k-point, among the states within 0.1 eV of the edge.", "Values are capped at 50 mₑ. A heavier mass is only rough, and the interpolation's noise can make it far too light.", "Coordinates of k are in the reciprocal axes of the conventional cell.", "The remaining notes are on the crystal's structure and ground state.", "In a crystal of molecules, the gap in r²SCAN+rVV10 was typically 35 to 45% narrower than by G₀W₀ in our tests."], "caution": "Some of these results are doubtful; see the notes after them.", "structure": {"cell": {"a": 7.737, "b": 7.949, "c": 8.711, "alpha": 78.22, "beta": 74.02, "gamma": 68.42}, "sites": [["C", "2i", 0.0334, 0.25, 0.4222], ["C", "2i", 0.0481, 0.4106, 0.2984], ["C", "2i", 0.0851, 0.7097, 0.0761], ["C", "2i", 0.0903, 0.3189, 0.8722], ["C", "2i", 0.1083, 0.4677, 0.7597], ["C", "2i", 0.2239, 0.4384, 0.2425], ["C", "2i", 0.242, 0.5881, 0.1331], ["C", "2i", 0.2633, 0.1924, 0.9301], ["C", "2i", 0.2982, 0.7606, 0.4647], ["C", "2i", 0.3061, 0.8916, 0.6612], ["C", "2i", 0.4169, 0.8184, 0.5182], ["H", "2i", 0.0201, 0.2805, 0.5426], ["H", "2i", 0.1012, 0.8259, -0.0084], ["H", "2i", 0.1079, 0.0794, 0.1297], ["H", "2i", 0.1621, 0.1323, 0.3966], ["H", "2i", 0.2462, 0.4868, 0.7208], ["H", "2i", 0.3474, 0.3428, 0.2854], ["H", "2i", 0.3206, 0.6972, 0.3596], ["H", "2i", 0.3576, 0.9783, 0.094], ["H", "2i", 0.3445, 0.9524, 0.7414], ["H", "2i", 0.3782, 0.6111, 0.093], ["H", "2i", 0.439, 0.1896, 0.5412], ["O", "2i", 0.4238, 0.1984, 0.8566], ["N", "2i", 0.1295, 0.8012, 0.5719], ["N", "2i", 0.1312, 0.881, 0.6936], ["N", "2i", 0.2388, 0.0704, 0.0577]], "relaxed_in": "r²SCAN+rVV10", "starting_structure": "a measured one from the Crystallography Open Database"}, "values": {"electron_mass_mₑ": 2.8, "electron_masses_by_direction_mₑ": {"at 12° from [1−11]": 1.3, "at 17° from [10−1]": 5.0, "at 13° from [011]": 10}, "electron_density_of_states_mass_mₑ": 3.8, "effective_density_of_conduction_states_at_300_K_per_cm3": 1.8e+20, "conduction_bottom_at": "zone-boundary point k = (0.5, 0.5, 0)", "distance_to_the_next_conduction_band_eV": 0.18, "hole_mass_mₑ": 7.3, "hole_masses_by_direction_mₑ": {"at 4° from a": 3.6, "at 17° from [01−1]": 8.6, "at 14° from [1−1−1]": "over 50"}, "hole_density_of_states_mass_mₑ": 8.9, "effective_density_of_valence_states_at_300_K_per_cm3": 6.6e+20, "valence_top_at": "near k = (0.02, −0.29, 0.05)", "distance_to_the_next_valence_band_eV": 0.01}, "ground_state": {"method": "r²SCAN+rVV10", "program": "dft", "energy_above_hull_meV_per_atom": 191, "magnetic_order": "none"}, "notes_on_the_results": {"notes": ["Holes, whose edge lies at a point near k = (0.02, −0.29, 0.05): 3.62 mₑ at 4° from a, 8.60 at 17° from [01−1] and 61 at 14° from [1−1−1], with a harmonic mean of 7.34. Their density-of-states mass, with all bands and valleys, is 8.87 mₑ. At the edge's own wavevector, the next band lies 0.17 eV lower. Among the states within 0.1 eV of the edge, that vertical distance falls to about 0.01 eV."], "on_the_method": {"known_error": "We have no test on crystals of molecules or on bands as narrow as its holes', whose masses depend strongly on the functional, and whose real carriers often hop as small polarons."}}, "run_times": {"this_property": ["r²SCAN+rVV10 single point with band energies, 6 runs (52 atoms, 3×3×3 k-mesh): from 11 s (bands at 1 k-point) to 63 s (bands at 320 k-points) on 16 vCPUs (Intel Xeon), summing to 4.0 min.", "BoltzTraP2, band interpolation and Boltzmann transport (52 atoms, 9 bands, 571 irreducible k-points): 5 s on 4 vCPUs (AMD EPYC).", "Together these used 64 vCPU-minutes."]}}